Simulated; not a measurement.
{"formula": "Nb3Mn2Ru", "space_group": "P4/mmm", "property": "plasma frequency and Fermi velocity", "method": {"name": "r²SCAN", "program": "The DFT code and BoltzTraP2 26.3.1", "known_error": "In our tests on 28 metals, its plasma frequencies missed the measured ones by 13% in the median and were mostly too high, most of all in the magnets Fe and FeSn, at 1.7 and 2.6 times the measured."}, "notes": ["BoltzTraP2 interpolated the bands from 1397 irreducible k-points. The sums over the Fermi surface are at 300 K, without spin–orbit coupling. The plasma frequency is Drude's, unscreened. All electrons are taken to have one mean free path λ, which isn't calculated. Correlations that make electrons heavier are left out."], "structure": {"cell": {"a": 3.084, "c": 9.292}, "sites": [["Nb", "1a", 0, 0, 0], ["Nb", "2g", 0, 0, 0.3233], ["Mn", "2h", 0.5, 0.5, 0.1657], ["Ru", "1d", 0.5, 0.5, 0.5]], "relaxed_in": "r²SCAN", "starting_structure": "a calculated one from the Alexandria database"}, "values": {"plasma_frequency_eV": 4.27, "rms_fermi_velocity_1e5_m_per_s": 4.73, "resistivity_times_mean_free_path_1e-16_ohm_m2": 13.9, "lowest_plasma_frequency_eV": 3.54, "highest_plasma_frequency_eV": 4.59, "resistivity_times_mean_free_path_along_best_axis_1e-16_ohm_m2": 12.2, "resistivity_times_mean_free_path_along_worst_axis_1e-16_ohm_m2": 19.0}, "ground_state": {"method": "r²SCAN", "program": "dft", "energy_above_hull_meV_per_atom": 85, "magnetic_order": "none"}, "notes_on_the_results": {"notes": ["The plasma frequency is 4.59 eV in the ab plane and 3.54 along c, with a root mean square of 4.27. On their own k-mesh, these sums have 0.46 states per eV and atom at the Fermi level.", "The resistivity times λ is 12.2 × 10⁻¹⁶ Ω m² in the ab plane and 19.0 along c, with a harmonic mean of 13.9."]}, "run_times": {"this_property": ["r²SCAN single point with band energies, 5 runs (6 atoms, 486 k-points): from 10 s (bands at 98 k-points) to 28 s (bands at 320 k-points) on 4 vCPUs (AMD EPYC), summing to 1.7 min.", "r²SCAN single point with band energies, 2 runs (6 atoms, 486 k-points): 9 s (bands at 528 k-points) and 11 s (bands at 1,397 k-points) on 16 vCPUs (AMD EPYC).", "BoltzTraP2, band interpolation and Boltzmann transport, 4 runs (6 atoms): from 10 s (6 bands, 216 irreducible k-points) to 18 s (7 bands, 1,397 irreducible k-points) on 4 vCPUs (AMD EPYC), summing to 53 s.", "Together these used 16 vCPU-minutes."]}}